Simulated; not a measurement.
{"formula": "Al2O3", "space_group": "P-31c", "property": "effective masses", "method": {"name": "r²SCAN without spin–orbit coupling or phonons, as the bare bands' conductivity masses, averaged over each edge's carriers at 300 K", "program": "The DFT code and BoltzTraP2 26.3.1", "known_error": "In our tests against HSE06 with spin–orbit coupling, r²SCAN's mean masses were 8% off for the electrons of 12 semiconductors and 13% off for the holes of nine, which were mostly too light."}, "notes": ["A carrier's mass is the harmonic mean over directions.", "The distance to the next band is the least at one k-point, among the states within 0.1 eV of the edge.", "The remaining notes are on the crystal's structure and ground state.", "The gap in r²SCAN is typically 20 to 30% too narrow, by our tests."], "structure": {"cell": {"a": 4.798, "c": 8.977}, "sites": [["Al", "2b", 0, 0, 0], ["Al", "2c", "1/3", "2/3", 0.25], ["Al", "4f", "1/3", "2/3", 0.5372], ["O", "12i", 0.0315, 0.3551, 0.112]], "relaxed_in": "r²SCAN", "starting_structure": "a calculated one from the Alexandria database"}, "values": {"electron_mass_mₑ": 0.41, "electron_masses_by_direction_mₑ": {"in the ab plane": 0.4, "along c": 0.44}, "electron_density_of_states_mass_mₑ": 0.41, "effective_density_of_conduction_states_at_300_K_per_cm3": 6.6e+18, "conduction_bottom_at": "Γ", "distance_to_the_next_conduction_band_eV": 1.86, "hole_mass_mₑ": 3.0, "hole_masses_by_direction_mₑ": {"in the ab plane": 3.0, "along c": 2.8}, "hole_density_of_states_mass_mₑ": 5.6, "effective_density_of_valence_states_at_300_K_per_cm3": 3.3e+20, "valence_top_at": "Γ", "distance_to_the_next_valence_band_eV": 0.0}, "ground_state": {"method": "r²SCAN", "program": "dft", "energy_above_hull_meV_per_atom": 86, "magnetic_order": "none"}, "notes_on_the_results": {"notes": ["Two bands meet at the valence top, to within 5 meV.", "The remaining notes are on the crystal's structure and ground state.", "The crystal lies 86 meV per atom above another structure of this formula, a measured one (COD 2300448) in space group R-3c."]}, "run_times": {"this_property": ["r²SCAN single point with band energies (20 atoms, 75 k-points, bands at 50 k-points): 14 s on 4 vCPUs (Intel Xeon).", "r²SCAN single point with band energies, 4 runs (20 atoms, 75 k-points): from 6 s (bands at 237 k-points) to 9 s (bands at 320 k-points) on 16 vCPUs, summing to 30 s.", "BoltzTraP2, band interpolation and Boltzmann transport (20 atoms, 6 bands, 518 irreducible k-points): 8 s on 4 vCPUs (Intel Xeon).", "Together these used 9.5 vCPU-minutes."]}}